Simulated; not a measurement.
{"formula": "C15H9NO3", "space_group": "P-1", "property": "electric field gradients and quadrupole couplings", "method": {"name": "r²SCAN+rVV10", "program": "dft", "known_error": "In our tests on 74 crystals, 83 quadrupole couplings of various elements lay typically 10% from the measured ones, and within 25% four times in five, though small ones can be far off."}, "notes": ["The gradients are for atoms at rest. Vzz is the tensor's principal value of largest size. A coupling is the size of eQVzz/h, for the isotope's tabulated quadrupole moment Q (Stone, IAEA, INDC(NDS)-0833, 2021). A site's number counts its element's sites in the structure's order.", "Our tests had no ²H, and no ¹⁴N in a molecule. Where water or a CH₃, NH₃ or NH₄ group turns, a measured coupling is an average, and can be far smaller.", "The remaining notes are on the crystal's structure and ground state.", "In a crystal of molecules, the gap in r²SCAN+rVV10 was typically 35 to 45% narrower than by G₀W₀ in our tests."], "structure": {"cell": {"a": 6.621, "b": 8.628, "c": 9.923, "alpha": 111.6, "beta": 99.77, "gamma": 92.56}, "sites": [["C", "2i", 0.1214, 0.2947, 0.0329], ["C", "2i", 0.17, 0.3431, 0.1928], ["C", "2i", 0.1846, 0.2213, 0.257], ["C", "2i", 0.1963, 0.5137, 0.2858], ["C", "2i", 0.2141, 0.8093, 0.3367], ["C", "2i", 0.2246, 0.2627, 0.4084], ["C", "2i", 0.2347, 0.5515, 0.4356], ["C", "2i", 0.2504, 0.4334, 0.5008], ["C", "2i", 0.2561, 0.8488, 0.5024], ["C", "2i", 0.2897, 0.5295, 0.659], ["C", "2i", 0.2955, 0.7019, 0.6816], ["C", "2i", 0.3168, 0.4845, 0.7816], ["C", "2i", 0.3243, 0.829, 0.8204], ["C", "2i", 0.3479, 0.6115, 0.9214], ["C", "2i", 0.3509, 0.7803, 0.9402], ["H", "2i", 0.0759, 0.8658, 0.3098], ["H", "2i", 0.0997, 0.3992, 0.9951], ["H", "2i", 0.1563, 0.0911, 0.1807], ["H", "2i", 0.234, 0.167, 0.455], ["H", "2i", 0.3116, 0.3533, 0.7678], ["H", "2i", 0.318, 0.9586, 0.8341], ["H", "2i", 0.3458, 0.8724, 0.3161], ["H", "2i", 0.3669, 0.5803, 0.0186], ["H", "2i", 0.3703, 0.8758, 0.0506], ["O", "2i", 0.1021, 0.1507, 0.9422], ["O", "2i", 0.1844, 0.637, 0.2329], ["O", "2i", 0.2832, 0.9945, 0.5894], ["N", "2i", 0.2619, 0.7139, 0.5427]], "relaxed_in": "r²SCAN+rVV10", "starting_structure": "a measured one from the Crystallography Open Database"}, "values": {"sites": {"C1": {"Vzz_1e21_V_per_m2": 4.91, "asymmetry": 0.22}, "C2": {"Vzz_1e21_V_per_m2": 1.27, "asymmetry": 0.52}, "C3": {"Vzz_1e21_V_per_m2": 3.25, "asymmetry": 0.27}, "C4": {"Vzz_1e21_V_per_m2": -3.43, "asymmetry": 0.23}, "C5": {"Vzz_1e21_V_per_m2": 4.7, "asymmetry": 0.31}, "C6": {"Vzz_1e21_V_per_m2": 2.1, "asymmetry": 0.35}, "C7": {"Vzz_1e21_V_per_m2": -2.41, "asymmetry": 0.71}, "C8": {"Vzz_1e21_V_per_m2": 2.4, "asymmetry": 0.39}, "C9": {"Vzz_1e21_V_per_m2": 3.21, "asymmetry": 0.69}, "C10": {"Vzz_1e21_V_per_m2": 1.97, "asymmetry": 0.58}, "C11": {"Vzz_1e21_V_per_m2": -3.12, "asymmetry": 0.29}, "C12": {"Vzz_1e21_V_per_m2": 2.64, "asymmetry": 0.18}, "C13": {"Vzz_1e21_V_per_m2": 2.86, "asymmetry": 0.37}, "C14": {"Vzz_1e21_V_per_m2": 2.85, "asymmetry": 0.03}, "C15": {"Vzz_1e21_V_per_m2": 2.96, "asymmetry": 0.07}, "H1": {"Vzz_1e21_V_per_m2": 2.55, "asymmetry": 0.1, "isotope": "2H", "quadrupole_coupling_size_MHz": 0.176, "highest_NQR_line_MHz": 0.137}, "H2": {"Vzz_1e21_V_per_m2": 2.49, "asymmetry": 0.04, "isotope": "2H", "quadrupole_coupling_size_MHz": 0.172, "highest_NQR_line_MHz": 0.131}, "H3": {"Vzz_1e21_V_per_m2": 2.8, "asymmetry": 0.05, "isotope": "2H", "quadrupole_coupling_size_MHz": 0.193, "highest_NQR_line_MHz": 0.148}, "H4": {"Vzz_1e21_V_per_m2": 2.78, "asymmetry": 0.08, "isotope": "2H", "quadrupole_coupling_size_MHz": 0.192, "highest_NQR_line_MHz": 0.148}, "H5": {"Vzz_1e21_V_per_m2": 2.82, "asymmetry": 0.06, "isotope": "2H", "quadrupole_coupling_size_MHz": 0.195, "highest_NQR_line_MHz": 0.149}, "H6": {"Vzz_1e21_V_per_m2": 2.87, "asymmetry": 0.05, "isotope": "2H", "quadrupole_coupling_size_MHz": 0.198, "highest_NQR_line_MHz": 0.151}, "H7": {"Vzz_1e21_V_per_m2": 2.6, "asymmetry": 0.1, "isotope": "2H", "quadrupole_coupling_size_MHz": 0.179, "highest_NQR_line_MHz": 0.139}, "H8": {"Vzz_1e21_V_per_m2": 2.88, "asymmetry": 0.06, "isotope": "2H", "quadrupole_coupling_size_MHz": 0.199, "highest_NQR_line_MHz": 0.152}, "H9": {"Vzz_1e21_V_per_m2": 2.91, "asymmetry": 0.06, "isotope": "2H", "quadrupole_coupling_size_MHz": 0.201, "highest_NQR_line_MHz": 0.154}, "O1": {"Vzz_1e21_V_per_m2": -17.8, "asymmetry": 0.28, "isotope": "17O", "quadrupole_coupling_size_MHz": 11.0, "highest_NQR_line_MHz": 3.26}, "O2": {"Vzz_1e21_V_per_m2": 18.0, "asymmetry": 0.67, "isotope": "17O", "quadrupole_coupling_size_MHz": 11.2, "highest_NQR_line_MHz": 3.12}, "O3": {"Vzz_1e21_V_per_m2": -15.1, "asymmetry": 0.1, "isotope": "17O", "quadrupole_coupling_size_MHz": 9.35, "highest_NQR_line_MHz": 2.8}, "N": {"Vzz_1e21_V_per_m2": -6.22, "asymmetry": 0.1, "Vzz_axis": "along a", "isotope": "14N", "quadrupole_coupling_size_MHz": 3.07, "highest_NQR_line_MHz": 2.38}}}, "ground_state": {"method": "r²SCAN+rVV10", "program": "dft", "energy_above_hull_meV_per_atom": 245, "magnetic_order": "none"}, "notes_on_the_results": {"notes": ["By Löwdin's projections, N's p orbital along the axis of Vzz holds 1.51 electrons, and the two across it 1.20 each on average. These counts move charge from anions to cations, so they compare only between sites with like neighbours, and to about 0.03 electron. In our tests such counts followed large changes of a gradient, but not always those of about 10%.", "The remaining notes are on the crystal's structure and ground state.", "Its volume ends 5% smaller than in the measured structure from which it began. The calculation leaves out thermal and zero-point expansion."]}, "run_times": {"this_property": ["r²SCAN+rVV10 single point with electric field gradients (56 atoms, 96 k-points): 16 s on 16 vCPUs (AMD EPYC).", "r²SCAN+rVV10 single point (56 atoms, 96 k-points): 49 s on 16 vCPUs (AMD EPYC).", "Together these used 17 vCPU-minutes."]}}